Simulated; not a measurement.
{"conductor": "Mo (bcc)", "grain_boundary": "asymmetric 35.4° boundary (1 -4 1)/(-11 -4 5) (Σ27)", "guest": "O", "series": ["One O atom in each repeat of the asymmetric 35.4° boundary (1 -4 1)/(-11 -4 5) (Σ27) of Mo (bcc)"], "method_of_the_energies": "Plane-wave PAW DFT in our DFT code, at 0 K, without vibrations or spin–orbit coupling. The periodic cell has 250 atoms, and two boundaries about 16 Å apart, which an inversion makes alike. r²SCAN relaxed its atoms (to 0.015 eV/Å, on a coarser mesh, and without the program's test for saddles) and its third vector. The energies are single points on a mesh of 16 k-points in the whole zone, in a single layer along the normal, with a Gaussian smearing of 0.15 eV extrapolated to none, and with the search for lower electronic states on. Those in PBEsol and RPBE are on r²SCAN's structures, scaled evenly to each method's own bulk volume. The plane waves fade out smoothly around 540 eV in r²SCAN, 510 eV in PBEsol and 510 eV in RPBE. The segregation energy is the cost of moving the guest to the boundary from the perfect crystal, so a negative one favours the boundary. In the perfect crystal the guest has the lowest of 3 forms that r²SCAN relaxed, in holes that a learned potential proposed or in an atom's place. That cell is fixed, and has 144 sites and 64 k-points. Any of the host's atoms that are gained or lost count at the bulk's energy. The clean boundary has the same cutoffs and k-points.", "method_of_the_resistance": "Landauer transmission at zero bias between two semi-infinite perfect crystals, from plane-wave PAW DFT in our DFT code, in r²SCAN, PBEsol and LAK (the meta-GGA of Lebeda, Aschebrock and Kümmel), all on one structure. The junction's potential comes from a slab of 367 atoms, with about 15 Å or more of each crystal, k-points that span 38 Å or more, a Gaussian smearing of 0.1 eV and no search for lower electronic states. Each crystal's potential comes from a bulk run of its own. The plane waves fade out smoothly around 540 eV in r²SCAN, 510 eV in PBEsol and 570 eV in LAK. The conductance per area, G, is averaged over the electrons' energies at 300 K, with the atoms at rest, and is summed over 42 inequivalent k-points in r²SCAN, on a fixed mesh of 10×8. With G₁ and G₂ the perfect crystals' ballistic conductances, the specific resistance is 1/G − (1/G₁ + 1/G₂)/2, a formula that takes the arriving electrons' directions to be randomised. 1 fΩ m² is 10⁻¹⁵ Ω m². The junction is one boundary of the periodic cell, cut midway to the next on each side, and not relaxed again. The program's second, refined self-consistent run was left out.", "structure_found_by": "The clean boundary is the lowest that r²SCAN relaxed after a search on learned potentials. The learned potential PET-MAD relaxed one O atom in each of 211 of the boundary's holes, which gave 87 unlike sites that lie within 4 Å of its plane and beside a disturbed atom. This series takes that potential's three lowest, and others spread evenly over its ranks. This one was number 27 from the lowest, and r²SCAN relaxed it, with no annealing. The guests repeat with the cell.", "tests": "For three lone O and C atoms at such boundaries in Ru and Cu, finer meshes at the boundary changed the segregation energy by at most 0.025 eV (2.5%). A finer sum over k-points, with 15 Å of each crystal in place of 11, changed the added resistance by at most 3% of itself. Thicker grains weren't tested with a guest. Without one, grains about 1.7 times as thick changed the resistance by 7% in MoSi2, by 4% in Cu and by under 2% in seven other conductors. On 15 ordered grain boundaries in 11 conductors, 25 Å of each crystal in the slab changed the resistance by at most 0.5%. As a second code, SIESTA with TBtrans repeated 21 of our smaller general boundaries and faults in PBEsol, on the same structures and by the same formula. Of those, 9 had guests, and all were drawn at random. Our DFT code's whole resistance differed from SIESTA's by a median 0.9%, and by at most 19%.", "lab_check": "We found no usable measurement of what a known amount of an impurity adds to a boundary's resistance. On elemental metals' clean boundaries this method missed its lab check, as in earlier studies, since real polycrystals resisted up to several times as much. These energies haven't been compared with measurements.", "geometry": {"chosen": "At random, from the boundaries with unlike planes on the two sides that fit a small periodic cell, are turned by over 15° and lie over 10° from a symmetric one, leaving out those near Σ3 to Σ11. It stands for a general boundary, but isn't a draw from a real film's.", "lower grain": {"plane": "(1 -4 1)", "along_x": "[-1 -1 -3]"}, "upper grain": {"plane": "(-11 -4 5)", "along_x": "[-1 -1 -3]"}, "disorientation_deg": 35.4, "that_smallest_equivalent_rotation's_axis_from_the_boundary's_normal_deg": 18, "sigma": 27, "largest_strain_of_either_grain_in_the_plane_percent": 0.0, "r²SCAN_lattice_constants_A": [3.151, 3.151, 3.151]}, "guests_per_nm2": 0.79, "segregation_energy_eV": {"r²SCAN": -1.91, "PBEsol": -1.94, "RPBE": -1.84}, "resistance": {"r²SCAN": {"specific_resistance_fOhm_m2": 1.01, "conductance_per_fOhm_m2": 0.5459, "perfect_crystal's_ballistic_conductance_per_fOhm_m2": {"lower grain": 1.23, "upper grain": 1.21}, "percent_of_channels_reflected": {"lower grain": 55.6, "upper grain": 54.9}, "percent_that_must_reflect_for_want_of_a_channel_at_the_same_wavevector_of_this_cell": {"lower grain": 3.0, "upper grain": 2.0}, "change_in_the_resistance_on_every_other_k_point_percent": -0.4}, "PBEsol": {"specific_resistance_fOhm_m2": 0.968, "conductance_per_fOhm_m2": 0.5677, "perfect_crystal's_ballistic_conductance_per_fOhm_m2": {"lower grain": 1.27, "upper grain": 1.25}, "percent_of_channels_reflected": {"lower grain": 55.3, "upper grain": 54.6}, "percent_that_must_reflect_for_want_of_a_channel_at_the_same_wavevector_of_this_cell": {"lower grain": 3.0, "upper grain": 2.0}, "change_in_the_resistance_on_every_other_k_point_percent": 0.4}, "LAK": {"specific_resistance_fOhm_m2": 1.07, "conductance_per_fOhm_m2": 0.5206, "perfect_crystal's_ballistic_conductance_per_fOhm_m2": {"lower grain": 1.19, "upper grain": 1.16}, "percent_of_channels_reflected": {"lower grain": 56.1, "upper grain": 55.3}, "percent_that_must_reflect_for_want_of_a_channel_at_the_same_wavevector_of_this_cell": {"lower grain": 4.0, "upper grain": 2.0}, "change_in_the_resistance_on_every_other_k_point_percent": -0.9}}, "its_range_across_methods_as_percent_of_their_mean": 10.1, "resistivity_that_one_such_boundary_across_a_line_every_10_nm_would_add_uOhm_cm": {"r²SCAN": 10.1, "PBEsol": 9.68, "LAK": 10.7}, "the_clean_boundary": {"r²SCAN_energy_J_m2": 2.17, "specific_resistance_fOhm_m2": {"r²SCAN": 0.944, "PBEsol": 0.908, "LAK": 0.996}}, "added_resistance": {"fOhm_m2": {"r²SCAN": 0.067, "PBEsol": 0.059, "LAK": 0.074}, "as_percent_of_the_clean": {"r²SCAN": 7.1, "PBEsol": 6.5, "LAK": 7.4}, "agreement": "Every method has the resistance rise.", "fOhm_m2_on_every_other_k_point": {"r²SCAN": 0.064, "PBEsol": 0.061, "LAK": 0.07}}, "the_boundary": {"about": "In r²SCAN, against the perfect crystal with as many atoms. An atom is disturbed if its dozen or so nearest neighbours lie, as a root mean square, over 0.27 Å from their places on either side. Those counts, the distances and the holes are of the host's atoms alone. A guest's neighbours reach to 1.25 times its shortest bond to another element, allowing for the atoms' sizes.", "guests": [{"height_over_the_boundary's_plane_A": 0.0, "neighbours_A": [["Mo", 2.03], ["Mo", 2.04], ["Mo", 2.14], ["Mo", 2.17], ["Mo", 2.21]], "Voronoi_volume_A3": 11.3, "Bader_charge_e": -1.24}], "the_guest_in_the_bulk": {"sort": "an added atom", "neighbours_A": [["Mo", 1.94], ["Mo", 1.94], ["Mo", 2.12], ["Mo", 2.2], ["Mo", 2.28], ["Mo", 2.42]], "Voronoi_volume_A3": 9.8, "Bader_charge_e": -1.28}, "farthest_that_a_host_atom_moved_A": 0.27, "with_the_guests": {"repeat's_area_A2": 126.3, "excess_volume_A3_per_A2": 0.27, "disturbed_atoms_per_nm2": 31.7, "thickness_of_their_layer_A": 4.9, "change_in_pairs_within_3.8_A_per_nm2": {"Mo–Mo": -9.5}, "shortest_distances_A": {"Mo–Mo": {"here": 2.39, "in_the_bulk": 2.73}}, "roomiest_hole's_distance_to_its_atoms_A": {"here": 2.29, "in_the_bulk": 1.76}}, "clean": {"repeat's_area_A2": 126.3, "excess_volume_A3_per_A2": 0.23, "disturbed_atoms_per_nm2": 28.5, "thickness_of_their_layer_A": 4.8, "change_in_pairs_within_3.8_A_per_nm2": {"Mo–Mo": -9.5}, "shortest_distances_A": {"Mo–Mo": {"here": 2.41, "in_the_bulk": 2.73}}, "roomiest_hole's_distance_to_its_atoms_A": {"here": 2.3, "in_the_bulk": 1.76}}}, "structure": {"repeat_in_the_plane_A": [[10.4499, 0.0, 0.0], [0.475, 12.0915, 0.0]], "lower_crystal": {"fills_the_heights_below_A": 0.0, "vectors_A": [[-1.9, -4.0305, 0.0], [5.225, 0.0, 0.0], [-2.85, -1.1196, 0.7426]], "atoms_A": [["Mo", 2.612, 8.621, -0.371]]}, "atoms_between_A": [["Mo", 8.322, 3.475, 0.316], ["Mo", 3.099, 3.469, 0.318], ["Mo", 1.665, 11.529, 0.383], ["Mo", 6.884, 11.532, 0.385], ["Mo", 10.2, 7.499, 0.413], ["Mo", 4.982, 7.498, 0.413], ["Mo", 0.25, 2.347, 1.073], ["Mo", 5.476, 2.351, 1.074], ["Mo", 2.129, 6.386, 1.136], ["Mo", 7.351, 6.386, 1.138], ["Mo", 9.259, 10.401, 1.171], ["Mo", 4.036, 10.397, 1.174], ["Mo", 2.615, 1.225, 1.813], ["Mo", 7.837, 1.227, 1.815], ["Mo", 9.724, 5.271, 1.818], ["Mo", 4.502, 5.27, 1.823], ["Mo", 1.166, 9.287, 1.909], ["Mo", 6.397, 9.284, 1.926], ["Mo", 1.657, 4.146, 2.516], ["Mo", 6.883, 4.149, 2.52], ["Mo", 10.214, 0.108, 2.597], ["Mo", 4.991, 0.105, 2.602], ["Mo", 8.758, 8.17, 2.654], ["Mo", 3.534, 8.168, 2.671], ["Mo", 4.059, 3.026, 3.254], ["Mo", 9.271, 3.029, 3.26], ["Mo", 7.834, 11.076, 3.37], ["Mo", 2.612, 11.067, 3.37], ["Mo", 0.666, 7.058, 3.386], ["Mo", 5.89, 7.059, 3.397], ["Mo", 1.251, 1.905, 4.015], ["Mo", 6.476, 1.904, 4.026], ["Mo", 3.037, 5.962, 4.093], ["Mo", 8.249, 5.977, 4.096], ["Mo", 10.206, 9.939, 4.16], ["Mo", 5.0, 9.928, 4.186], ["Mo", 10.605, 4.807, 4.712], ["Mo", 5.395, 4.817, 4.743], ["Mo", 3.593, 0.808, 4.768], ["Mo", 8.818, 0.824, 4.769], ["Mo", 2.103, 8.799, 4.897], ["Mo", 7.303, 8.772, 4.97], ["Mo", 2.691, 3.821, 5.363], ["Mo", 7.881, 3.857, 5.393], ["Mo", 1.233, 11.814, 5.532], ["Mo", 6.467, 11.793, 5.54], ["Mo", 9.615, 7.629, 5.653], ["Mo", 4.401, 7.614, 5.746], ["Mo", 10.432, 2.617, 6.132], ["Mo", 5.208, 2.59, 6.137], ["Mo", 3.497, 10.507, 6.255], ["Mo", 8.713, 10.521, 6.268], ["Mo", 1.4, 6.132, 6.373], ["Mo", 6.544, 6.253, 6.448], ["Mo", 7.851, 2.238, 7.154], ["Mo", 2.632, 2.271, 7.182], ["O", 0.6, 8.031, 7.185], ["Mo", 6.103, 9.842, 7.401], ["Mo", 0.971, 10.004, 7.492], ["Mo", 4.331, 0.223, 7.55], ["Mo", 9.568, 0.245, 7.551], ["Mo", 9.131, 5.171, 7.644], ["Mo", 3.957, 5.213, 7.657], ["Mo", 2.666, 7.775, 7.796], ["Mo", 7.849, 7.803, 7.83], ["Mo", 10.46, 3.011, 8.525], ["Mo", 5.247, 3.014, 8.528], ["Mo", 6.661, 0.544, 8.595], ["Mo", 1.46, 0.6, 8.632], ["Mo", 4.93, 8.053, 8.924], ["Mo", 3.386, 10.42, 8.928], ["Mo", 8.62, 10.416, 8.93], ["Mo", 10.103, 8.05, 8.996], ["Mo", 6.313, 5.766, 9.207], ["Mo", 1.09, 5.737, 9.227], ["Mo", 7.658, 3.491, 9.554], ["Mo", 2.436, 3.505, 9.562], ["Mo", 9.049, 1.17, 9.912], ["Mo", 3.83, 1.175, 9.913], ["Mo", 5.771, 10.905, 10.076], ["Mo", 0.542, 10.911, 10.087], ["Mo", 7.193, 8.614, 10.288], ["Mo", 1.997, 8.616, 10.305], ["Mo", 3.43, 6.318, 10.439], ["Mo", 8.647, 6.312, 10.46], ["Mo", 10.024, 4.042, 10.8], ["Mo", 4.806, 4.043, 10.801], ["Mo", 6.228, 1.666, 11.089], ["Mo", 1.003, 1.672, 11.098], ["Mo", 8.125, 11.444, 11.333], ["Mo", 2.908, 11.449, 11.336], ["Mo", 4.354, 9.121, 11.529], ["Mo", 9.579, 9.118, 11.538], ["Mo", 5.785, 6.836, 11.729], ["Mo", 0.559, 6.836, 11.731], ["Mo", 7.183, 4.53, 12.013], ["Mo", 1.961, 4.536, 12.014], ["Mo", 3.38, 2.225, 12.296], ["Mo", 8.602, 2.221, 12.297], ["Mo", 5.282, 11.966, 12.555], ["Mo", 10.511, 11.971, 12.561], ["Mo", 6.726, 9.654, 12.782], ["Mo", 1.499, 9.656, 12.787], ["Mo", 8.147, 7.346, 12.991], ["Mo", 2.926, 7.345, 12.994], ["Mo", 4.338, 5.066, 13.246], ["Mo", 9.563, 5.064, 13.25], ["Mo", 5.755, 2.739, 13.518], ["Mo", 0.53, 2.745, 13.519], ["Mo", 7.188, 0.414, 13.783], ["Mo", 1.964, 0.414, 13.787], ["Mo", 9.096, 10.178, 14.023], ["Mo", 3.87, 10.176, 14.024], ["Mo", 5.295, 7.876, 14.251], ["Mo", 10.522, 7.875, 14.258], ["Mo", 1.49, 5.579, 14.484], ["Mo", 6.716, 5.579, 14.487], ["Mo", 2.91, 3.267, 14.745], ["Mo", 8.133, 3.266, 14.746], ["Mo", 9.564, 0.938, 15.006], ["Mo", 4.34, 0.938, 15.006], ["Mo", 6.248, 10.706, 15.261], ["Mo", 1.024, 10.704, 15.263], ["Mo", 2.442, 8.396, 15.505], ["Mo", 7.669, 8.397, 15.507]], "upper_crystal": {"fills_the_heights_above_A": 15.621, "vectors_A": [[-5.225, 0.0, 0.0], [-0.475, -12.0915, 0.0], [1.425, -2.3138, 0.2475]], "atoms_A": [["Mo", 7.667, 8.404, 15.497]]}}, "run_times": ["relaxations of the guest in the boundary's holes, on the learned potential PET-MAD (250 atoms): 945 s on 32 vCPUs (AMD EPYC).", "r²SCAN relaxation of the boundary with its guest, in our DFT code (250 atoms): 19 s on one H200.", "r²SCAN single points of the grains' perfect crystals, in our DFT code, 2 runs (1 atoms): 8 to 16 s each on one H200.", "r²SCAN relaxation of the clean boundary, in our DFT code (248 atoms): 13 s on one H200.", "relaxations of the guest in the perfect crystal's holes, on the learned potential PET-MAD (145 atoms): 72 s on 32 vCPUs (AMD EPYC).", "r²SCAN relaxation of the guest in the perfect crystal, in our DFT code, 3 runs (144 to 145 atoms): 22 to 33 s each on one H200.", "r²SCAN single point of the perfect supercell, in our DFT code, 2 runs (144 atoms): 8 to 79 s each on one H200.", "r²SCAN single point of the guest in the perfect crystal, in our DFT code (145 atoms): 90 s on one H200.", "PBEsol relaxation of the bulk, in our DFT code (1 atoms): 7 s on 16 vCPUs (AMD EPYC).", "PBEsol single point of the guest in the perfect crystal, in our DFT code (145 atoms): 57 s on one H200.", "PBEsol single point of the perfect supercell, in our DFT code (144 atoms): 38 s on one H200.", "RPBE relaxation of the bulk, in our DFT code (1 atoms): 9 s on 16 vCPUs (AMD EPYC).", "RPBE single point of the guest in the perfect crystal, in our DFT code (145 atoms): 58 s on one H200.", "RPBE single point of the perfect supercell, in our DFT code (144 atoms): 38 s on one H200.", "r²SCAN single point of the bicrystal with its guests, in our DFT code (250 atoms): 191 s on one H200.", "PBEsol single point of the bicrystal with its guests, in our DFT code (250 atoms): 105 s on one H200.", "PBEsol single points of the grains' perfect crystals, in our DFT code (1 atoms): 12 s on one H200.", "RPBE single point of the bicrystal with its guests, in our DFT code (250 atoms): 106 s on one H200.", "RPBE single points of the grains' perfect crystals, in our DFT code (1 atoms): 26 s on one H200.", "r²SCAN single point of the bicrystal, in our DFT code (248 atoms): 186 s on one H200.", "PBEsol single point of the bicrystal, in our DFT code (248 atoms): 91 s on one H200.", "RPBE single point of the bicrystal, in our DFT code (248 atoms): 102 s on one H200.", "r²SCAN transmission in our DFT code, 2 runs (366 to 367 atoms): 341 to 351 s each on one H200.", "PBEsol transmission in our DFT code, 2 runs (366 to 367 atoms): 312 to 330 s each on one H200.", "LAK transmission in our DFT code, 2 runs (366 to 367 atoms): 380 to 398 s each on one H200.", "r²SCAN relaxation of the boundary with its guests taken out again, in our DFT code (248 atoms): 23 s on one H200."]}